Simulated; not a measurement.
{"formula": "Sr2CuPdO5", "space_group": "Cmc2_1", "property": "altermagnetism and spin splitting", "method": {"name": "r²SCAN+U (U = 3 eV on Cu)", "program": "dft", "known_error": "Its classing of a given order agreed with a second analysis for all 137 antiferromagnets in our tests, so it is as sure as the calculated order and structure."}, "notes": ["The remaining notes are on the crystal's structure and ground state.", "In our tests on ten oxides and oxychlorides of divalent Cu, the gap in r²SCAN with a U missed measured ones by 0.4 eV on average, and was from 1.0 too narrow to 0.4 too wide.", "r²SCAN+U can choose the wrong magnetic order, or give one to a crystal that really has none.", "Where Cu is beyond divalent, the gap and the moments can be false: r²SCAN with a U gave both to LaCuO₃, whose films are paramagnetic metals (Wang et al., arXiv:2504.07369, 2025)."], "values": {"is_altermagnet": false, "largest_spin_moment_within_a_sphere_μB": 0.58, "best_other_order_less_best_altermagnet_meV_per_magnetic_atom": -23}, "structure": {"cell": {"a": 3.343, "b": 14.705, "c": 9.575}, "sites": [["Sr", "4a", 0, 0.119, 0], ["Sr", "4a", 0, 0.1211, 0.3981], ["Cu", "4a", 0, 0.4581, 0.2275], ["Pd", "4a", 0, 0.2157, 0.6922], ["O", "4a", 0, 0.0744, 0.6716], ["O", "4a", 0, 0.2858, 0.062], ["O", "4a", 0, 0.289, 0.3232], ["O", "4a", 0, 0.3518, 0.6971], ["O", "4a", 0, 0.4949, 0.4154]], "relaxed_in": "r²SCAN+U (U = 3 eV on Cu)", "starting_structure": "a calculated one from the Alexandria database"}, "ground_state": {"method": "r²SCAN+U", "program": "dft", "energy_above_hull_meV_per_atom": 74, "magnetic_order": "antiferromagnetic"}, "notes_on_the_results": {"notes": ["In the calculated order, spins are opposed in all of the Cu–Cu pairs at 3.34 Å. The real crystal's pattern can be another.", "It isn't an altermagnet, since a translation takes one spin's atoms to the other's, which makes the two spins' bands the same at every k-point. Of the orders that were searched, the best altermagnet lies 23 meV per Cu higher. That compares the best order of each sort on the structure and k-points of the search's rougher runs, and so leaves out what each gains by relaxing."]}}